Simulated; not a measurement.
{"formula": "BaMn2P2", "space_group": "I4/mmm", "property": "sound speeds, the Debye temperature, and rough estimates of the thermal conductivity", "method": {"name": "Christoffel's equation for sound, starting from the crystal as relaxed in LAK", "program": "VASP 6.6.1", "run_in": "LAK", "by_quantity": ["Debye temperature, longitudinal speed of sound, transverse speed of sound: LAK, from the elastic constants"], "in_general": "The elastic constants, from strained cells in the ground state's own method, give the speeds and the Debye temperature. Cahill's model gives the conductivity of a glass, and Slack's formula a rough one for the crystal, with no scattering calculated and the anharmonicity guessed from Poisson's ratio. In our test on 51 measured crystals, with r²SCAN's elastic constants, Slack's was typically off by a factor of 2.6, either way. The ground state's own program gives the stresses. Our own scripts fit the elastic constants to them, and apply the published formulas."}, "values": {"longitudinal_sound_speed_of_a_polycrystal_in_km/s": 4.53, "shear_sound_speed_of_a_polycrystal_in_km/s": 2.6, "Debye_mean_of_the_sound_speeds_in_km/s": 2.84, "highest_sound_speed_in_any_direction_in_km/s": 5.15, "lowest_sound_speed_in_any_direction_in_km/s": 2.13, "acoustic_impedance_of_a_polycrystal_in_MRayl": 20.7, "Debye_temperature_from_the_elastic_constants_in_K": 300, "least_lattice_thermal_conductivity_at_300_K_by_Cahill's_model_in_W/(m_K)": 0.64, "lattice_thermal_conductivity_at_300_K_by_Slack's_formula_in_W/(m_K)": 7.3}, "structure": {"cell": {"a": 4.102, "c": 13.36}, "sites": [["Ba", "2a", 0, 0, 0], ["Mn", "4d", 0, 0.5, 0.25], ["P", "4e", 0, 0, 0.3552]], "relaxed_in": "LAK", "starting_structure": "a measured one from the Crystallography Open Database"}, "notes_on_the_results": {"notes": ["Sound, from the elastic constants by VASP's LAK: in a polycrystal 4.53 km/s lengthwise and 2.60 in shear, from a bulk modulus of 52.8 GPa, a shear modulus of 30.8 GPa and a density of 4.57 g/cm³. Its acoustic impedance is 20.7 MRayl.", "The three waves' speeds in km/s are 5.15, 2.83 and 2.13 along a; 4.38, 2.13 and 2.13 along c. Over all directions they range from 2.13 to 5.15.", "Debye temperature: 300 K, from a mean speed of 2.84 km/s, which is over the single crystal's directions and weights the slowest waves most.", "Cahill's model gives 0.64 W/(m K) at 300 K for the conductivity that its lattice would have as a glass, which is roughly the least that it could have.", "Slack's formula gives 7.3 W/(m K) at 300 K, for 5 atoms in the primitive cell and a Grüneisen parameter of 1.53, which is only guessed from Poisson's ratio, 0.26. No scattering of phonons was calculated."]}, "run_times": {"this_calculation": ["The learned potential PET-OMat, finite-difference Hessian to precondition DFT's relaxation, 5 runs (5 atoms): 11 s each on 4 vCPUs (AMD EPYC), summing to 55 s.", "VASP, LAK relaxation in a fixed cell for the elastic constants, 5 runs (5 atoms, 512 k-points, spin-polarised): from 6.3 min (3 steps) to 17 min (5 steps) on 16 vCPUs, summing to 62 min.", "Together these used 17 vCPU-hours."]}}